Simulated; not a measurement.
{"fragment": "Ir(C2H4)2(acac)", "formula": "IrC9H15O2", "covered_by": "C2H5*, 8 in the cell, or 5.0 a nm²", "abbreviations": {"acac": "acetylacetonate, C5H7O2"}, "face": "Ir(111)", "about": "Part of a network of reactions for the thermal atomic layer deposition of Ir on itself. The slab was cut from the crystal at rev-vdW-DF2's lattice (a = 3.859 Å), and is 11.1 Å thick, with its lowest 67% of atoms held. In rev-vdW-DF2's tests of this slab with Cl, CO and an adatom, a finer k-mesh than the energies' moved an energy of adsorption by up to 0.02 eV (1.0%), a wider cell (where the site was the same) by 0.05 eV (2.3%), and more held layers by 0.06 eV (2.9%), where the percentages are of those energies' mean size.", "method": "Plane-wave PAW DFT in our DFT code. rev-vdW-DF2 made the structures and vibrations, from starts that learned potentials proposed, and r²SCAN+rVV10, optB88-vdW and RPBE are single points on those structures. optB88-vdW is close kin to rev-vdW-DF2, so their agreement shows little. RPBE has no dispersion, so it binds large fragments too weakly, to the slab and to each other. A star marks what is adsorbed. Energies are electronic, with no zero-point energy unless they say so. PET-MAD ran with D3 dispersion. The slab is Ir150, with its lowest 100 atoms held, in a cell of 1.61 nm² by 32.5 Å, with a dipole correction. Its k-mesh is 2×2 shifted for structures and 3×3 shifted for energies, which are extrapolated from a Gaussian smearing of 0.2 eV. Each energy had a search for lower electronic states. rev-vdW-DF2's also tested for a magnet, and the other methods have spin only where it found one. In a bond or a structure the slab's atoms are marked (s) and the layer's (l), and z is from the slab's highest atom under the layer alone. Atoms count as bonded within 1.22 times the sum of their covalent radii plus 0.1 Å, and hollows of different stacking aren't told apart. Wavenumbers are with the slab held still, so by the reduced mass the stretch of a bond to one of its atoms is too low, by up to about half where that atom is much the lighter. The layer is held still too, so the stretch of a heavy atom's bond to one of its light atoms can be several times too low. The layer's copies are spectators, and whatever the equation names is added to them. Every structure has that same count, which stay whole on the slab but are arranged anew, and its energy is taken against the layer alone, as its own search arranged it, which needn't be the lowest way. What is added can squeeze the spectators into the rest of a small cell, which can cost more than on a wide face at this coverage. Only a metal atom that is added, bare or in a complex, may bond to spectators, and not if one of its ligands is their like. Any other bond to one counts as another species, and so as another step. Whether such a layer would form, or last at a process's temperature, isn't tested here.", "the_layer_alone_in_rev-vdW-DF2": {"copies_by_their_bonds": {"C to 1 Ir": 8}}, "known_errors": ["Against 9 binding energies of H, O and small molecules on Ru, Rh and Ir, derived from measurements, the mean absolute error was 0.33 eV (29% of the mean size) in rev-vdW-DF2, 0.49 (43%) in r²SCAN+rVV10, 0.33 (29%) in optB88-vdW and 0.29 (25%) in RPBE. In rev-vdW-DF2, all of them were too strong. RPBE's error is mostly that of NH₃ and two alkanes, which it binds too weakly or not at all. In rev-vdW-DF2, 7 differences between them of over 0.2 eV (0.61 on average) were 25% off, and 100% had the right sign. So rev-vdW-DF2 missed our pass mark (0.2 eV and 25%, with differences under 50% off and 85% right in sign). Trends between faces are barely tested. No measured case had a halogen, a precursor or a large ligand, or was on Mo or a compound.", "In all 26 whole reactions that were checked against tabulated enthalpies (of metal halides, carbonyls and RuO₄), all four methods put the way from the gaseous precursor to the film too far uphill, by a mean 1.6 to 1.9 eV a molecule (47% to 57% of the mean size). Their spread doesn't show this error, and how it's shared among the steps is unknown.", "That check is of clean faces. Among spectators only two values were checked, water's binding among O on Ru and CO's barrier to burning among O on Rh (with 0.44 of a layer, against the measured 0.5), and the mean absolute error was 0.18 eV (20% of the mean size) in rev-vdW-DF2, 0.33 (37%) in r²SCAN+rVV10, 0.18 (21%) in optB88-vdW and 0.27 (30%) in RPBE. These are too few for a pass.", "A lower arrangement may exist. A fragment that is no step's reactant has seldom had such a start.", "Of 161 random states and tops on covered faces, a search twice as long from another seed found one lower by over 0.1 eV for 29 (18%), by 1.12 eV at most, and only a higher one for 25. It found one for 1 of the 2 that had none.", "In 14 random cases with no spin in the narrower cells, VASP's r²SCAN+rVV10 gave the saddles' heights over their two ends within 0.008 eV of this program's on average (1.0% of their mean size), and 0.04 eV at worst."], "search": "The learned potential PET-MAD relaxed 56 starts, and then 72 changes to the lowest. The starts brought the free molecule down onto the layer or into a hole in it, or took its poses from the clean face, so a lower form may lie behind a barrier. Some were set aside, as a spectator broke up (2 starts); it broke up (1 start). Another learned potential relaxed the lowest again. DFT relaxed 4 of the proposed structures.", "reaction": "Ir(C2H4)2(acac)(g) → Ir(C2H4)2(acac)*", "its_energy_eV": {"covered": {"rev-vdW-DF2": -0.78, "r²SCAN+rVV10": -0.89, "optB88-vdW": -1.04, "RPBE": 0.47, "range": "1.51 eV, 190% of their mean size (0.26 eV without RPBE)", "signs": "differ, but only by RPBE's"}, "clean": {"rev-vdW-DF2": -2.49, "r²SCAN+rVV10": -3.06, "optB88-vdW": -2.48, "RPBE": 0.33}}, "rise_from_the_clean_face_eV": {"rev-vdW-DF2": 1.7, "r²SCAN+rVV10": 2.16, "optB88-vdW": 1.44, "RPBE": 0.14, "range": "2.02 eV, 149% of their mean size (0.72 eV without RPBE)", "signs": "agree"}, "in_rev-vdW-DF2": {"bonded": "it lies clear of the slab", "bonded_on_the_clean_face": "Ir to 3 Ir; C to 1 Ir (×2); O to 1 Ir", "bonds_to_the_slab_Å": "none, and the nearest contact is 4.83 Å", "own_bonds_Å": {"Ir1–C2": 2.12, "Ir1–C5": 2.11, "C2–C5": 1.42, "Ir1–C8": 2.11, "Ir1–C11": 2.11, "C8–C11": 1.42, "C14–C18": 1.5, "Ir1–O19": 2.04, "C18–O19": 1.29, "C18–C20": 1.4, "C20–C22": 1.4, "C22–C23": 1.5, "Ir1–O27": 2.05, "C22–O27": 1.29}, "bader_charge_e": 0.08, "bader_charges_e": {"Ir1": 0.79, "C2": -0.09, "C5": -0.08, "C8": -0.08, "C11": -0.08, "C14": 0.02, "C18": 0.74, "O19": -1.09, "C20": -0.05, "C22": 0.74, "C23": 0.02, "O27": -1.09}, "work_function_eV": {"the_layer_alone": 4.59, "with_it": 4.49}, "wavenumbers_cm-1": "21 25 32 37 56 61 64 85 90 101 107 151 161 176 198 216 229 261 267 287 430 436 450 458 529 532 539 620 651 681 744 770 785 809 822 919 924 929 940 961 980 996 1000 1002 1011 1016 1017 1180 1187 1190 1203 1214 1261 1345 1348 1380 1412 1413 1418 1423 1428 1438 1476 1487 1520 1526 2948 2953 3002 3005 3008 3008 3009 3013 3047 3053 3068 3070 3089 3093 3106", "to_the_nearest_spectators_Å": ["Ir1–H(l) 2.34", "H24–H(l) 2.38", "H4–H(l) 2.43"], "structure_Å": "Ir1 0.00 0.00 6.06; C2 -1.17 -1.68 5.51; H3 -2.15 -1.41 5.11; H4 -0.58 -2.33 4.86; C5 -0.94 -1.69 6.91; H6 -0.18 -2.35 7.33; H7 -1.75 -1.44 7.60; C8 -1.37 1.25 7.07; H9 -2.01 0.71 7.78; H10 -0.82 2.09 7.51; C11 -1.66 1.25 5.69; H12 -1.35 2.09 5.07; H13 -2.54 0.71 5.31; C14 3.78 -1.89 5.16; H15 4.69 -1.52 4.66; H16 4.07 -2.33 6.13; H17 3.33 -2.69 4.56; C18 2.78 -0.80 5.40; O19 1.60 -1.22 5.72; C20 3.17 0.54 5.28; H21 4.20 0.72 4.98; C22 2.39 1.68 5.53; C23 3.02 3.04 5.45; H24 2.36 3.72 4.88; H25 4.01 3.02 4.98; H26 3.11 3.46 6.47; O27 1.14 1.69 5.87; H(l) 0.21 0.14 3.73; H(l) 0.20 3.60 3.91; H(l) -0.17 -2.46 2.47"}, "notes": ["Ir(C2H4)2(acac)* is bound differently on the clean face (Ir to 3 Ir; C to 1 Ir (×2); O to 1 Ir), so the two faces' values are of unlike states."], "doubts": ["Some of these results are doubtful; see the notes after them."], "notes_on_the_results": {"doubts": ["On PET-MAD 23 of 112 starts of Ir(C2H4)2(acac)* on the clean face broke up, so it may split as it lands. Its state is only the lowest that stayed whole."]}, "run_times": ["a search for a fragment's layers with the learned potential PET-MAD (262 atoms): 10,130 s on 16 vCPUs (Intel Xeon).", "anneals by molecular dynamics, and relaxations with a learned potential, and not DFT (206 atoms): 60 s on one shared H100.", "relaxations with a learned potential, and not DFT, 2 runs (206 to 233 atoms): 1 to 9 s each on one shared H100.", "rev-vdW-DF2 relaxation of a slab in our DFT code, 4 runs (206 atoms): 205 to 433 s each on 16 vCPUs (AMD EPYC, Intel Xeon).", "rev-vdW-DF2 single point on a slab in our DFT code, with a search for lower electronic states, 4 runs (206 to 233 atoms): 777 to 1,557 s each on 32 vCPUs (AMD EPYC, Intel Xeon).", "a search for a fragment's poses with the learned potential PET-MAD (177 atoms): 3,212 s on 16 vCPUs (AMD EPYC).", "a search for a fragment's poses among spectators with the learned potential PET-MAD (233 atoms): 4,089 s on 16 vCPUs (Intel Xeon).", "rev-vdW-DF2 relaxation of a slab in our DFT code, 4 runs (233 atoms): 393 to 817 s each on 32 vCPUs (AMD EPYC, Intel Xeon).", "r²SCAN+rVV10 single point on a slab in our DFT code, with a search for lower electronic states, 3 runs (206 to 233 atoms): 410 to 415 s each on 32 vCPUs (AMD EPYC).", "optB88-vdW single point on a slab in our DFT code, with a search for lower electronic states, 3 runs (206 to 233 atoms): 142 to 179 s each on 32 vCPUs (AMD EPYC).", "RPBE single point on a slab in our DFT code, with a search for lower electronic states, 3 runs (206 to 233 atoms): 133 to 228 s each on 32 vCPUs (AMD EPYC, Intel Xeon).", "rev-vdW-DF2 single point on a slab in our DFT code, with a search for lower electronic states (206 atoms): 124 s on 16 vCPUs (AMD EPYC).", "rev-vdW-DF2 force constants of an adsorbate by finite differences in our DFT code, 5 runs (233 atoms): 1,759 to 3,334 s each on 16 vCPUs (AMD EPYC, Intel Xeon).", "rev-vdW-DF2 relaxation with a molecule's height held in our DFT code, with the learned potential PET-MAD choosing the steps (233 atoms): 826 s on 32 vCPUs (Intel Xeon)."]}